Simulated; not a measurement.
{"formula": "Sc3ZrCu2", "space_group": "P4/mmm", "property": "phonon-limited electrical resistivity", "method": {"name": "An attempt at harmonic phonons and their coupling to the electrons by linear response in r²SCAN, without spin–orbit coupling, and then at the Boltzmann equation, whose result our own script scales to the converged plasma energy", "program": "dft", "known_error": "In our tests it gave 0.35 to 1.6 times the measured resistivities of 37 compounds, and typically 0.85 times."}, "notes": ["Spin fluctuations are left out, and if they are strong here they would add to the resistivity."], "caution": "Some of these results are doubtful; see the notes after them.", "structure": {"cell": {"a": 3.226, "c": 11.093}, "sites": [["Sc", "1a", 0, 0, 0], ["Sc", "2g", 0, 0, 0.2938], ["Zr", "1d", 0.5, 0.5, 0.5], ["Cu", "2h", 0.5, 0.5, 0.1465]], "relaxed_in": "r²SCAN", "starting_structure": "a calculated one from the Alexandria database"}, "values": {"resistivity_300K_microohm_cm": null}, "ground_state": {"method": "r²SCAN", "program": "dft", "energy_above_hull_meV_per_atom": 31, "magnetic_order": "antiferromagnetic", "kind_of_order_is_decided_in_this_method": false}, "notes_on_the_results": {"notes": ["No value is given. The ground state has moments, which a run in PBEsol didn't keep, and this calculation is of the crystal without them.", "The run's numbers follow all the same. They may be far off.", "The DFT code relaxed the crystal again in r²SCAN, where its volume is 0.2% smaller. Linear response gave its harmonic phonons and their coupling to the electrons, on a mesh that stands for a supercell 11 Å wide. The electrons' smearing of 0.4 eV, with which the phonons were calculated, can hide a weak charge-density wave. For the sums over the Fermi surface, the phonons and their coupling were interpolated onto a much denser mesh.", "By the Boltzmann equation, phonons give a perfect crystal 49.3 μΩ cm at 300 K, as the inverse of its mean conductivity. It is 41.5 in the plane of a and b, and 78.7 along c.", "Carriers, in r²SCAN: a plasma energy of 3.87 eV, 0.86 states per eV per atom at the Fermi level, and a root mean square speed of 0.36 × 10⁶ m/s. The plasma energy is a root mean square over directions. It is 4.27 in the plane of a and b, and 2.90 along c.", "Scattering: λ = 0.64, and λ_tr = 0.69 with each collision counted by how much it turns the current. Half of λ_tr comes from phonons under 13.2 meV. The lifetime, by Drude's formula, is 6.62 fs.", "In μΩ cm, the resistivity is 1207 λ_tr over the square of the plasma energy in eV, times 0.97 for how fully 300 K excites the phonons, and times 0.91 for the rest: the current favours the states that scatter least, and the bands change within kT of the Fermi level. With only the temperature and the phonons' excitation changed, as in Ziman's formula, it rises by 0.354% per K at 300 K, and falls to 8.78 μΩ cm at 77 K, where that formula errs high. Half of the resistivity at 77 K comes from phonons under 12.4 meV.", "The mean free path, weighted by the current, is 2.91 nm. That is so short that a real crystal's resistivity would begin to saturate, below this value. A square wire 8 nm wide along a, the best of three directions at right angles, would have 49.9 μΩ cm, if its walls scatter every electron diffusely. Wires in other directions may differ: in our two tests on cubic metals, they gave up to 7% more in NiAl, and about twice as much in ReO₃.", "By Drude's formula, the resistivity is scaled from the plasma energy on the Fermi surface's mesh to the converged one. The mean free path isn't scaled, and its change with the mesh isn't given. With an eighth of the points on the mesh for the Fermi surface, the resistivity comes out within 1%, and the wire's differs by under 1%. The full mesh's density of states is within 3% of the converged one. The phonons' own mesh wasn't refined. At q = (0, 0, 0.5), q = (0.5, 0, 0.5) and q = (0.5, 0.5, 0.5) in the reciprocal axes of the cell that is given, where a distortion would double the primitive cell, the phonons are merely interpolated, so an instability there could be missed.", "The remaining notes are on the crystal's structure and ground state.", "The magnetic order is undecided, since the lowest states are too close to rank with confidence. DFT often gives a metal weak moments that the real one lacks, so this one's may not be real."]}, "run_times": {"this_property": ["r²SCAN single point, 2 runs (6 atoms): 4 s (72 k-points) and 14 s (726 k-points) on 4 vCPUs.", "r²SCAN relaxation (6 atoms, 324 k-points, 4 steps): 12 s on 4 vCPUs (Intel Xeon 6975P-C).", "r²SCAN DFPT electron–phonon coupling with its ground state, Boltzmann resistivity and Eliashberg equations (6 atoms, 432 k-points, 16-point q-mesh, 8,192-point fine k- and q-mesh): 16 min on 60 vCPUs (AMD EPYC).", "Together these used 16 vCPU-hours."]}}